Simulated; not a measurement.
{"formula": "Ca2Ag2Au3", "space_group": "C2/m", "property": "plasma frequency and Fermi velocity", "method": {"name": "r²SCAN", "program": "The DFT code and BoltzTraP2 26.3.1", "known_error": "In our tests on 28 metals, its plasma frequencies missed the measured ones by 13% in the median and were mostly too high, most of all in the magnets Fe and FeSn, at 1.7 and 2.6 times the measured."}, "notes": ["BoltzTraP2 interpolated the bands from 418 irreducible k-points. The sums over the Fermi surface are at 300 K, without spin–orbit coupling. The plasma frequency is Drude's, unscreened. All electrons are taken to have one mean free path λ, which isn't calculated. Correlations that make electrons heavier are left out."], "structure": {"cell": {"a": 10.104, "b": 4.439, "c": 7.108, "beta": 108.58}, "sites": [["Ca", "4i", 0.3647, 0, 0.2237], ["Ag", "4i", 0.1158, 0, 0.4331], ["Au", "2a", 0, 0, 0], ["Au", "4i", 0.3406, 0, 0.787]], "relaxed_in": "r²SCAN", "starting_structure": "a calculated one from the Alexandria database"}, "values": {"plasma_frequency_eV": 4.91, "rms_fermi_velocity_1e5_m_per_s": 8.31, "resistivity_times_mean_free_path_1e-16_ohm_m2": 18.0, "lowest_plasma_frequency_eV": 4.09, "highest_plasma_frequency_eV": 5.47, "resistivity_times_mean_free_path_along_best_axis_1e-16_ohm_m2": 15.3, "resistivity_times_mean_free_path_along_worst_axis_1e-16_ohm_m2": 24.6}, "ground_state": {"method": "r²SCAN", "program": "dft", "energy_above_hull_meV_per_atom": 36, "magnetic_order": "none"}, "notes_on_the_results": {"notes": ["The plasma frequency is 5.47 eV at 23° from the normal to the ab plane, 5.05 along b and 4.09 at 6° from [10−1], with a root mean square of 4.91. On their own k-mesh, these sums have 0.29 states per eV and atom at the Fermi level.", "The resistivity times λ is 15.3 × 10⁻¹⁶ Ω m² at 24° from the normal to the ab plane, 16.5 along b and 24.6 at 4° from [10−1], with a harmonic mean of 18.0."]}, "run_times": {"this_property": ["r²SCAN single point with band energies, 3 runs (7 atoms, 288 k-points): from 11 s (bands at 164 k-points) to 14 s (bands at 320 k-points) on 16 vCPUs (AMD EPYC), summing to 39 s.", "BoltzTraP2, band interpolation and Boltzmann transport, 2 runs (7 atoms, 4 bands): 11 s (164 irreducible k-points) and 12 s (418 irreducible k-points) on 4 vCPUs (AMD EPYC).", "Together these used 12 vCPU-minutes."]}}